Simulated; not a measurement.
{"formula": "RuTe2", "space_group": "Pa-3", "property": "Seebeck coefficient against doping and temperature", "of": {"carriers": "electrons"}, "method": {"name": "Boltzmann equation at a constant relaxation time, on HSE06's bands with spin–orbit coupling", "program": "The DFT code and BoltzTraP2 26.3.1", "known_error": "In our tests on 16 doped crystals with gaps under 1 eV in r²SCAN, it missed 66 measured coefficients by 20 μV/K in the median, and nine in ten by under 70. Our tests had bands that were fitted to HSE06's levels at fewer k-points."}, "notes": ["Each mass is that of one parabolic band with as many electrons and the same conductivity or Seebeck coefficient. Those are of the electrons alone, and count the undoped crystal's own among them.", "While one sign of carrier conducts, the coefficient depends on how the relaxation time changes with energy, and not on its length. The second set of values has scattering in proportion to the density of states, which in doped crystals missed measurements by more, nearly always falling short, and sometimes had the wrong sign.", "The highest power factor is sought among the dopings of 10¹⁷ to 10²¹ per cm³ that give the coefficient the carriers' own sign, and leave the Fermi level within 0.5 eV of the gap.", "Doping only moves the Fermi level in the static crystal's bands, which is crude at 10²¹ per cm³. Phonon drag and polarons are left out, and whether the crystal can be so doped or so heated isn't calculated.", "The remaining notes are on the crystal's structure and ground state.", "A real form can lie above another if it is made at high pressure or temperature. DFT can also misrank two forms, as r²SCAN puts rutile above anatase, and hcp Co above bcc."], "caution": "Some of these results are doubtful; see the notes after them.", "structure": {"cell": {"a": 6.442}, "sites": [["Ru", "4a", 0, 0, 0], ["Te", "8c", 0.3734, 0.3734, 0.3734]], "relaxed_in": "r²SCAN", "starting_structure": "a measured one from the Crystallography Open Database"}, "values": {"net_doping_per_cm3": [1e+18, 1e+19, 1e+20, 1e+21], "seebeck_coefficient_microvolt_per_K": {"300 K": [-336, -154, -44, null], "600 K": [-424, -236, -84, null], "900 K": [-290, -279, -120, null]}, "seebeck_coefficient_with_scattering_by_density_of_states_microvolt_per_K": {"300 K": [-288, -113, -21, null], "600 K": [-374, -185, -45, null], "900 K": [-348, -230, -70, null]}, "conductivity_over_relaxation_time_1e18_per_ohm_m_s": {"300 K": [0.093, 0.9, 7.7, null], "600 K": [0.088, 0.85, 7.5, null], "900 K": [0.22, 0.83, 7.2, null]}, "undoped_seebeck_coefficient_microvolt_per_K": {"600 K": -314, "900 K": -244}, "undoped_seebeck_coefficient_with_scattering_by_density_of_states_microvolt_per_K": {"600 K": -573, "900 K": -368}, "undoped_conductivity_over_relaxation_time_1e18_per_ohm_m_s": {"600 K": 0.0099, "900 K": 0.18}, "undoped_carriers_of_each_sign_per_cm3": {"600 K": 9.1e+16, "900 K": 1.9e+18}, "fermi_level_above_the_conduction_band_bottom_eV": {"300 K": [-0.03, 0.04, 0.24, null], "600 K": [-0.13, 0.01, 0.23, null], "900 K": [-0.17, -0.05, 0.21, null]}, "conductivity_mass_in_electron_masses": {"300 K": [0.3, 0.31, 0.37, null], "600 K": [0.32, 0.33, 0.38, null], "900 K": [0.35, 0.35, 0.39, null]}, "seebeck_mass_in_electron_masses": {"300 K": [0.29, 0.29, 0.32, null], "600 K": [0.3, 0.3, 0.32, null], "900 K": [0.31, 0.31, 0.32, null]}, "highest_power_factor_over_relaxation_time_1e10_W_per_m_K2_s": {"300 K": 2.2, "600 K": 5.9, "900 K": 10}, "doping_at_that_power_factor_per_cm3": {"300 K": 1e+19, "600 K": 4e+19, "900 K": 7e+19}, "seebeck_coefficient_at_that_power_factor_microvolt_per_K": {"300 K": -134, "600 K": -135, "900 K": -139}, "gap_of_these_bands_eV": 0.72}, "ground_state": {"method": "r²SCAN", "program": "dft", "energy_above_hull_meV_per_atom": 11, "magnetic_order": "none"}, "notes_on_the_results": {"notes": ["HSE06's levels were calculated at every k-point. A rough fit to them, from r²SCAN's bands, served only to choose the first of those k-points.", "The bands have a gap of 0.72 eV, against a gap of 0.28 eV in r²SCAN with spin–orbit coupling.", "Within 0.3 eV of their bottom, the conduction bands have minima at Γ (one valley).", "The sums count the calculated bands' states within 1.2 eV of the band edges, with BoltzTraP2's limit on the Fermi function's argument (fd._FD_XMAX) set to 60. For the second set, our script finds the mean squared velocity at each energy in bins of 0.005 meV, on up to eight randomly shifted k-meshes.", "BoltzTraP2 interpolated the bands from 153 k-points that symmetry leaves distinct, and misses further points near the edges by about 3 meV. As a check, the sums were repeated with those further points in the interpolation, with other random shifts. That changes the given tables of Seebeck coefficients and conductivities by 1% or less, with a coefficient's size taken as at least 86 μV/K and at most 500.", "The undoped crystal's own electrons and holes change the coefficient by 10 μV/K or more up to 10¹⁸ per cm³ at 900 K, and the second set's often at heavier doping and lower temperature too. Those values hang on the gap, and on giving electrons and holes the same relaxation time.", "The undoped values hang on the gap, and the coefficient above all on the assumption that electrons and holes have the same relaxation time. At 600 K they hold only for a perfect crystal, since a real one's defects can outnumber so few carriers. At 300 K so few carriers cross the gap that they aren't given.", "A null Seebeck coefficient at one doping is where the Fermi level would lie over 0.5 eV beyond the gap, which wasn't calculated.", "The remaining notes are on the crystal's structure and ground state.", "The crystal lies 11 meV per atom above another structure of this formula, a measured one (COD 1528256) in space group Pnnm.", "In r²SCAN, a gap as narrow as this crystal's is often half the real one, or less."]}, "run_times": {"this_property": ["r²SCAN+SOC single point with band energies, 7 runs (12 atoms, 5×5×5 k-mesh): from 8 s (bands at 1 k-point) to 43 s (bands at 79 k-points) on 16 vCPUs (AMD EPYC), summing to 2.5 min.", "Gaussian-process model of a hybrid's correction to the bands, 4 runs: 1 to 2 s each on 4 vCPUs, summing to 7 s.", "HSE06+SOC single point with band energies, 7 runs (12 atoms, 3×3×3 k-mesh, bands at 6 k-points, light settings): 35 to 63 s each on 32 vCPUs (AMD EPYC), summing to 6.2 min.", "HSE06+SOC single point with band energies, 6 runs (12 atoms, 3×3×3 k-mesh, light settings): from 3.7 min (bands at 33 k-points) to 12 min (bands at 32 k-points) on 32 vCPUs (Intel Xeon), summing to 49 min.", "BoltzTraP2, band interpolation and Boltzmann transport, 2 runs (12 atoms, 11 bands): 17 s (153 irreducible k-points) and 26 s (181 irreducible k-points) on 4 vCPUs (Intel Xeon).", "BoltzTraP2, band interpolation and search for valleys (12 atoms, 11 bands, 153 irreducible k-points): 4 s on 4 vCPUs (Intel Xeon).", "Together these used 30 vCPU-hours."]}}